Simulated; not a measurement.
{"formula": "La2BiCuS5", "space_group": "Pnma", "property": "elastic stiffness", "method": {"name": "r²SCAN, from the stresses under strains of about 1% with the atoms relaxed, at 0 K", "program": "dft", "known_error": "In our tests of r²SCAN on semiconductors and insulators without moments, the bulk modulus was typically 6% from the measured one (167 crystals), and the shear modulus 4%, mostly too high (57)."}, "notes": ["The constants are the independent ones, in Voigt's notation, with x along a and y in the plane of a and b.", "The first three moduli are a polycrystal's, as Hill's means of Reuss's and Voigt's bounds, and they give the sound speeds and the Debye temperature. The hydrostatic bulk modulus is a single crystal's, in the limit of zero pressure. The minimum conductivity is Cahill's estimate of what vibrations alone would carry in the same solid fully disordered, at high temperature, and isn't the crystal's.", "An elastically stable crystal can still have unstable vibrations.", "The values leave out spin–orbit coupling.", "The remaining notes are on the crystal's structure and ground state.", "r²SCAN puts Cu's and Ag's filled d levels too high, so such a compound's gap is typically 0.6 to 1.1 eV too narrow, and can close."], "structure": {"cell": {"a": 12.06, "b": 3.998, "c": 17.075}, "sites": [["La", "4c", 0.0352, 0.25, 0.1733], ["La", "4c", 0.3741, 0.25, 0.0971], ["Bi", "4c", 0.2996, 0.25, 0.8629], ["Cu", "4c", 0.4099, 0.25, 0.4972], ["S", "4c", 0.0102, 0.25, 0.7017], ["S", "4c", 0.0854, 0.25, 0.9262], ["S", "4c", 0.106, 0.25, 0.4687], ["S", "4c", 0.2624, 0.25, 0.2655], ["S", "4c", 0.3087, 0.25, 0.6095]], "relaxed_in": "r²SCAN", "starting_structure": "a calculated one from the Materials Project"}, "values": {"bulk_modulus_GPa": 74.4, "shear_modulus_GPa": 34.9, "young_modulus_GPa": 90.5, "poisson_ratio": 0.3, "elastically_stable": true, "elastic_constants_GPa": {"C11": 96.6, "C12": 49.0, "C13": 52.4, "C22": 151, "C23": 57.9, "C33": 115, "C44": 45.4, "C55": 30.9, "C66": 33.9}, "density_g_per_cm3": 5.73, "hydrostatic_bulk_modulus_GPa": 73.0, "bulk_modulus_bounds_GPa": [73.0, 75.8], "shear_modulus_bounds_GPa": [34.1, 35.6], "universal_anisotropy_index": 0.26, "bulk_over_shear_modulus": 2.13, "young_moduli_along_x_y_z_GPa": [68.6, 115, 79.1], "linear_compressibilities_along_x_y_z_per_TPa": [6.61, 2.84, 4.24], "longitudinal_sound_speed_km_per_s": 4.59, "transverse_sound_speed_km_per_s": 2.47, "mean_sound_speed_km_per_s": 2.75, "debye_temperature_K": 289, "minimum_lattice_thermal_conductivity_W_per_m_K": 0.66}, "ground_state": {"method": "r²SCAN", "program": "dft", "energy_above_hull_meV_per_atom": 0, "magnetic_order": "none"}, "run_times": {"this_property": ["r²SCAN relaxation in a fixed cell for the elastic constants, 7 runs (36 atoms, 24 k-points): from 55 s (5 steps) to 91 s (6 steps) on 16 vCPUs (AMD EPYC), summing to 8.3 min."]}}